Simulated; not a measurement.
{"film": "amorphous GeO₂", "guest": "Sn", "charge": "+2", "method": "Plane-wave PAW DFT in our DFT code, at Γ, in fixed periodic cells with one added atom of the guest. Many starts were proposed by a learned potential, and r²SCAN found every structure here, with a cutoff of 330 eV, coarse grids and a held total spin. Energies are single points at those structures, with a free spin and the program's search for lower electronic states, in r²SCAN, r²SCAN+rVV10 and PBEsol at 570 eV, and in HSE06 and DD-PBE0 at 510 eV. (The cutoffs are smooth, and the program's warnings quote their upper ends, 10% higher.) Another method may prefer another site, spin or path than r²SCAN's. DD-PBE0 is PBE0 with 1/ε∞ of exact exchange, here 0.4. A full shell with a wide gap was tested for a magnetic state only in r²SCAN. There is no spin–orbit coupling, and no thermal or zero-point term. A cell's highest filled and lowest empty Kohn–Sham levels are given where they lie at the guest, shifted for its images, which can put them outside the gap.", "cells": "The film is modelled by 6 periodic cells, with no surface, which were chosen from 11 for a low energy and a wide gap. First the learned potential PET-MAD-S 1.6 quenched them from the melt at a median rate of about 60 K/ps, with springs to keep hot anions from pairing. r²SCAN, in an earlier build of our DFT code, then aged each by keeping whichever of over 100 local disturbances lowered it, and r²SCAN+rVV10 relaxed it to zero stress. This record uses 2 of them.", "check_against_measurements": "This film and charge haven't been checked. In the method's main check, which it missed, singly charged ions' barriers in SiO₂ and As₂Se₃ were about a quarter too low. Six looser comparisons were from 56% too low to 31% too high, and four disputed or doubtful measurements were missed by factors of 2 to 9.", "known_errors": "Cells' barriers scatter by a median 21% of their mean. A missed chain leaves a barrier too high, and a missed site too low. Searched twice as hard from another seed, 11 barriers under 2.8 eV moved by a mean of 7% (37% at worst). Higher ones are usually too high: 11 moved by a mean of 12% (39% at worst), mostly downwards. The RPA, at r²SCAN's structures, differed from 113 full shells' barriers by a mean of 4%, and VASP's r²SCAN from 14 barriers by 1%. In cells four times as large, 9 barriers at charge +1 moved by a mean of 1.4%, and 3 other saddles weren't found again. Real films have rarer and deeper traps, and other defects, than a few small cells do.", "film_alone": {"atoms_in_a_cell": {"Ge": 36, "O": 72}, "density_g_per_cm3": 3.45, "r²SCAN_permittivity_at_Γ_as_a_median_of_three_cells": {"static": 5.12, "optical": 2.5}, "gap_at_Γ_eV": {"r²SCAN": 4.08, "r²SCAN+rVV10": 4.04, "PBEsol": 3.39, "HSE06": 5.33, "DD-PBE0": 7.73}}, "definitions": "A cell's barrier is the highest top on the lowest chain of hops found that takes the guest from its lowest site to a site at least 10 Å away, and counts from the lowest site. The search, in r²SCAN, pulled the guest from the low sites in many directions, ran elastic bands between some of them, converged the saddles that mattered, and relaxed to both sides of each. The other methods were run only at the first site and r²SCAN's one or two highest tops, so they can miss their own highest. It's that atom's own barrier, with no field and no other defect. The charge is the whole cell's, and the barrier has no correction for its images. The film's strain energy is that of its atoms as they stand, with the guest taken away, over the untouched film. Its lasting change compares the last site with the first, each emptied and relaxed. Two of the film's atoms count as bonded up to 0.33 Å over their covalent radii's sum, unless both are Si, Ge, B or P and they share two or more N, O or C neighbours. A bond is listed as broken or made only if their distance also changes by over 0.5 Å, and a metal's contacts with metals, Si or Ge aren't listed.", "this_charge's_mean_energy_over_the_stablest_at_mid-gap_eV": {"r²SCAN": 0.0, "HSE06": 0.0}, "mean_barrier_eV": {"r²SCAN": 0.83, "r²SCAN+rVV10": 0.82, "PBEsol": 0.79, "HSE06": 0.85, "DD-PBE0": 0.91}, "methods_spread_percent_of_r²SCAN's": 14, "methods_agree_on_the_cells'_order": true, "rates": {"about": "log₁₀ of the rate a second of such a move, from each method's mean barrier, with an assumed prefactor of 10¹³ a second, no field, and the film and the charge unchanged. An error of 0.2 eV is 1.5 powers of ten at 400 °C.", "100 °C": {"r²SCAN": 1.8, "r²SCAN+rVV10": 1.9, "PBEsol": 2.3, "HSE06": 1.5, "DD-PBE0": 0.7, "r²SCAN's_slowest_and_fastest_cells": [-1.6, 5.2]}, "400 °C": {"r²SCAN": 6.8, "r²SCAN+rVV10": 6.9, "PBEsol": 7.1, "HSE06": 6.6, "DD-PBE0": 6.2, "r²SCAN's_slowest_and_fastest_cells": [4.9, 8.7]}}, "by_cell": {"cell 1": {"search": "226 pulls and 22 bands met 41 sites and 12 converged saddles, in 5,841 force calls, of which the last 3,653 gained little or nothing.", "barrier_eV": {"r²SCAN": 0.58, "r²SCAN+rVV10": 0.55, "PBEsol": 0.46, "HSE06": 0.63, "DD-PBE0": 0.71}, "r²SCAN": {"lowest_site": {"film's_bonds_changed": "none", "neighbours_Å": "O 2.31, O 2.38, O 2.48, O 2.52", "guest's_Bader_charge_e": 1.56, "cell's_moment_μB": 0, "film's_strain_energy_eV": 1.54, "atoms_within_3.6_Å_of_the_guest_xyz": "O -0.39 2.19 0.60; O -1.02 0.28 2.13; O -2.19 -1.15 -0.20; O 1.10 -1.18 1.94; O 2.17 1.86 0.23; Ge -1.12 2.05 2.26; Ge -0.25 -1.04 3.10; O -1.34 1.68 -2.61; Ge 1.06 3.21 0.34; O -3.17 1.37 0.23"}, "highest_top": {"distance_from_the_lowest_site_Å": 9.8, "film's_bonds_changed_since_then": {"made": {"Ge–O": 1}}, "neighbours_Å": "O 2.24, O 2.36", "guest's_Bader_charge_e": 1.58, "cell's_moment_μB": 0, "film's_strain_energy_eV": 1.69, "atoms_within_3.6_Å_of_the_guest_xyz": "O -1.90 -0.14 1.18; O 1.00 2.05 0.62; O 1.26 -0.12 -2.36; O -1.03 -2.54 0.51; O -2.42 -0.89 -1.24; O 1.06 -2.60 -1.25; Ge -2.57 -1.74 0.32; O -0.13 2.55 -1.87; O 1.36 0.62 2.87; Ge 1.24 3.03 -0.89; Ge 1.02 -1.83 -2.82; Ge 2.04 2.03 2.09; Ge 0.28 -3.57 -0.01"}, "hops": [{"top_eV": 0.33, "neighbours_at_the_top_Å": "O 2.25, O 2.25", "next_site_eV": 0.22, "neighbours_there_Å": "O 2.24, O 2.31, O 2.32", "guest_moves_Å": 1.7, "film's_largest_move_Å": 0.5}, {"top_eV": 0.41, "top_is": "a site with next to no barrier beside it", "neighbours_at_the_top_Å": "O 2.24, O 2.35", "next_site_eV": 0.34, "neighbours_there_Å": "O 2.30, O 2.42, O 2.46, O 2.53", "guest_moves_Å": 3.7, "film's_largest_move_Å": 0.4, "lesser_sites_passed": 1}, {"top_eV": 0.57, "neighbours_at_the_top_Å": "O 2.33, O 2.36, O 2.37, O 2.56", "next_site_eV": 0.22, "neighbours_there_Å": "O 2.23, O 2.24, O 2.47", "guest_moves_Å": 3.8, "film's_largest_move_Å": 0.5, "lesser_sites_passed": 1}, {"top_eV": 0.37, "neighbours_at_the_top_Å": "O 2.21, O 2.27, O 2.63", "next_site_eV": 0.25, "neighbours_there_Å": "O 2.37, O 2.39, O 2.39, O 2.49", "guest_moves_Å": 1.8, "film's_largest_move_Å": 0.9}, {"top_eV": 0.58, "neighbours_at_the_top_Å": "O 2.24, O 2.36", "next_site_eV": 0.34, "neighbours_there_Å": "O 2.20, O 2.33, O 2.41", "guest_moves_Å": 2.6, "film's_largest_move_Å": 1.0}], "film's_bonds_changed_at_the_end": {"made": {"Ge–O": 1}}, "lasting_change_in_the_film_eV": 0.0}}, "cell 2": {"search": "244 pulls and 16 bands met 52 sites and 30 converged saddles, in 6,794 force calls, of which the last 3,744 gained little or nothing.", "barrier_eV": {"r²SCAN": 1.08, "r²SCAN+rVV10": 1.09, "PBEsol": 1.13, "HSE06": 1.07, "DD-PBE0": 1.11}, "r²SCAN": {"lowest_site": {"film's_bonds_changed": {"made": {"Ge–O": 1}}, "neighbours_Å": "O 2.19, O 2.30, O 2.42", "guest's_Bader_charge_e": 1.54, "cell's_moment_μB": 0, "highest_filled_level": {"over_the_film's_valence_edge_eV": -0.94, "share_on_the_guest": 0.38}, "film's_strain_energy_eV": 1.85, "atoms_within_3.6_Å_of_the_guest_xyz": "O -1.22 1.58 -0.89; O -0.87 0.82 1.96; O 1.69 1.73 0.10; O 2.10 -0.12 -1.84; O -0.50 -0.19 -2.76; O 0.13 -1.63 2.34; Ge -1.36 1.32 -2.68; Ge 2.79 1.38 -1.29; Ge -0.71 -0.42 3.29; Ge 1.14 -0.56 -3.26"}, "highest_top": {"distance_from_the_lowest_site_Å": 10.2, "film's_bonds_changed_since_then": {"broken": {"Ge–O": 1}}, "neighbours_Å": "O 2.28, O 2.29, O 2.47", "guest's_Bader_charge_e": 1.58, "cell's_moment_μB": 0, "film's_strain_energy_eV": 1.66, "atoms_within_3.6_Å_of_the_guest_xyz": "O -0.72 0.29 -2.14; O 1.56 1.67 -0.18; O 0.06 -0.01 2.47; O -2.59 -0.93 -0.47; O -0.78 2.75 -0.57; O 2.63 0.12 1.60; Ge -2.02 -0.99 -2.18; Ge 1.57 0.84 2.85; Ge 0.89 3.09 -1.00; O -1.20 -2.55 -2.01; Ge 3.23 1.28 0.42"}, "hops": [{"top_eV": 0.96, "neighbours_at_the_top_Å": "O 2.21, O 2.40", "next_site_eV": 0.36, "neighbours_there_Å": "O 2.20, O 2.25, O 2.30", "guest_moves_Å": 5.2, "film's_largest_move_Å": 1.0, "lesser_sites_passed": 2}, {"top_eV": 0.77, "neighbours_at_the_top_Å": "O 2.27, O 2.34, O 2.41, O 2.51", "next_site_eV": 0.52, "neighbours_there_Å": "O 2.26, O 2.39, O 2.41, O 2.60", "guest_moves_Å": 4.0, "film's_largest_move_Å": 0.8, "lesser_sites_passed": 1}, {"top_eV": 1.06, "neighbours_at_the_top_Å": "O 2.23, O 2.25", "next_site_eV": 0.83, "neighbours_there_Å": "O 2.27, O 2.39, O 2.47, O 2.52", "guest_moves_Å": 4.5, "film's_largest_move_Å": 0.3, "lesser_sites_passed": 1}, {"top_eV": 1.08, "neighbours_at_the_top_Å": "O 2.28, O 2.29, O 2.47", "next_site_eV": 0.55, "neighbours_there_Å": "O 2.36, O 2.39, O 2.49, O 2.51, O 2.55", "guest_moves_Å": 2.3, "film's_largest_move_Å": 0.5}], "film's_bonds_changed_at_the_end": {"broken": {"Ge–O": 1}}, "lasting_change_in_the_film_eV": 0.0}}}, "run_times": ["further relaxations at one charge, in r²SCAN at the searches' cutoff, in our DFT code, 2 runs (109 atoms): 55 to 57 s each on one H100.", "a stretch of the search for hops, in r²SCAN at the searches' cutoff, in our DFT code, 2 runs (109 atoms): 689 to 856 s each on one H100.", "single points in r²SCAN, with the search for lower states, in our DFT code, 6 runs (108 to 109 atoms): 163 to 465 s each on 8 vCPUs (AMD EPYC 9755).", "single points in r²SCAN, then r²SCAN+rVV10, then PBEsol, with the search for lower states, in our DFT code, 6 runs (109 atoms): 111 to 208 s each on 8 vCPUs (AMD EPYC 9755).", "single points in HSE06, then DD-PBE0, with the search for lower states, in our DFT code, 6 runs (109 atoms): 16 to 43 s each on one H100.", "relaxations of the film with the guest taken out, in r²SCAN at the searches' cutoff, in our DFT code, 2 runs (108 atoms): 297 to 391 s each on 4 vCPUs (AMD EPYC 9755).", "bands that could complete a lower chain, in r²SCAN at the searches' cutoff, in our DFT code (109 atoms): 31 s on one H100."]}